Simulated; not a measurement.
{"formula": "NaTiVS4", "space_group": "Cm", "property": "band gap", "method": {"name": "HSE06, without phonons or spin–orbit coupling", "program": "dft", "known_error": "In our tests on 44 magnetic insulators of 3d metals, HSE06 missed the measured gap, mostly an edge of absorption, by 0.7 eV on average, and was usually too wide."}, "notes": ["Whether the gap is direct is judged in the zone of the magnetic cell, which is twice as large as the crystal's primitive cell and folds its bands.", "HSE06 can open a false gap in a magnetic chalcogenide, pnictide or intermetallic compound of V, Cr, Fe, Co or Ni that is really a metal, or make a real gap far too wide: in one of our tests three times the measured one.", "The remaining notes are on the crystal's structure and ground state.", "r²SCAN can choose the wrong magnetic order, or give one to a crystal that really has none."], "caution": "The crystal's structure or ground state is in some doubt; see the notes after the results.", "structure": {"cell": {"a": 13.978, "b": 3.451, "c": 5.938, "beta": 97.57}, "sites": [["Na", "2a", 0, 0, 0], ["Ti", "2a", 0.2491, 0, 0.4098], ["V", "2a", 0.7486, 0, 0.8874], ["S", "2a", 0.1455, 0, 0.6972], ["S", "2a", 0.3476, 0, 0.0881], ["S", "2a", 0.6497, 0, 0.1989], ["S", "2a", 0.8522, 0, 0.5882]], "relaxed_in": "r²SCAN", "starting_structure": "a calculated one from the Materials Project"}, "values": {"band_gap_eV": 1.05, "gap_type": "indirect", "least_direct_gap_eV": 1.09}, "ground_state": {"method": "r²SCAN", "program": "dft", "energy_above_hull_meV_per_atom": 0, "band_gap_eV": 0.23, "magnetic_order": "antiferromagnetic"}, "notes_on_the_results": {"notes": ["The remaining notes are on the crystal's structure and ground state.", "Calculated moments can open a gap as narrow as this crystal's in one that is really a metal, as r²SCAN's do in TaSe₂, though a real gap may also be wider."]}, "run_times": {"this_property": ["HSE06 single point with band energies (14 atoms, 36 k-points, bands at 7 k-points, spin-polarised): 82 s on 16 vCPUs (Intel Xeon)."]}}